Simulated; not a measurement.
{"formula": "CrB4", "space_group": "Pnnm", "property": "a calculation that gave no result", "of": {"calculation": "a search for hops corrected by DFT", "settings": {"ion": "B", "by": "vacancy", "directions": 3}}, "method": {"name": "a search for hops corrected by DFT, for the crystal as relaxed in r²SCAN", "program": "UPET 0.3.1, and the DFT code"}, "structure": {"cell": {"a": 4.705, "b": 5.445, "c": 2.846}, "sites": [["Cr", "2a", 0, 0, 0], ["B", "4g", 0.1632, 0.3684, 0], ["B", "4g", 0.2257, 0.6804, 0]], "relaxed_in": "r²SCAN", "starting_structure": "a calculated one from the Materials Project"}, "ground_state": {"method": "r²SCAN", "program": "dft", "energy_above_hull_meV_per_atom": 0, "magnetic_order": "none"}, "notes_on_the_results": {"notes": ["No barrier is given for B by vacancies in all three directions, since one candidate hop's saddle wasn't reached or wasn't sought, and the learned potential's rough energy halfway along it leaves open that this hop gives a lower path. The search ran in the learned potential PET-MAD, in a supercell of 80 atoms that repeats every 9.2 Å, with the crystal's lattice held. The vacancy is neutral, since the crystal is a metal. As the potential relaxes it in this supercell, without DFT, the vacancy is at B2. A plain vacancy at B1 isn't stable. Energies are counted from the vacancy's lowest form, and the potential's values, in the same supercell, are in brackets. Those values and all of the potential's other figures below come from structures that the potential relaxed and DFT didn't. The hops calculated in r²SCAN are one in which 2 atoms move, but not in step, by 1.85 and 1.83 Å, with its saddle at 1.27 eV (1.94); one in which 2 atoms move, but not in step, by 1.85 and 1.72 Å, at 1.30 eV (1.91). The potential's own energies, on structures that it relaxed and DFT didn't, give 1.94 eV in this supercell. Taken as they stand, DFT's give a path in all three directions at 1.30 eV. That figure fails a check, so it may be far off, and doesn't count as a value. The potential's own figures are also in doubt, since the search failed to reach the saddle of a hop that may decide the barrier. Within one search, any second potential only recalculates the energies, with no atom moved, and its figures aren't given here."]}, "run_times": {"this_calculation": ["The learned potential PET-MAD, relaxations and nudged elastic bands for a vacancy's hops, then single points of the smaller cell in PET-OMat (79 atoms, at least 6 paths, minima and saddles relaxed again with 319 atoms): 13 min on 16 vCPUs (Intel Xeon).", "The learned potential PET-MAD, finite-difference Hessian to precondition DFT's steps, 3 runs (79 atoms): 86 to 93 s each on 4 vCPUs (AMD EPYC), summing to 4.4 min.", "r²SCAN single point, 12 runs (79 atoms, 96 k-points): 52 s to 1.9 min each on 16 vCPUs (AMD EPYC), summing to 17 min.", "Together these used 8.4 vCPU-hours."]}}